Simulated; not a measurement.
{"formula": "C13H8BrClFNO", "space_group": "P-1", "property": "band gap", "method": {"name": "HSE06, without phonons or spin–orbit coupling, but for the values that name the coupling", "program": "dft", "known_error": ""}, "notes": ["HSE06's band edges were sought on its k-mesh, at points where the ground state's bands lie at or near their edges, and where its own levels pointed to a narrower gap. So a place that symmetry doesn't fix is usually taken from those bands, and is only rough.", "Coordinates of k are in the reciprocal axes of the conventional cell."], "structure": {"cell": {"a": 8.007, "b": 8.548, "c": 10.685, "alpha": 68.55, "beta": 68.58, "gamma": 62.59}, "sites": [["C", "2i", -0.0037, 0.3179, 0.4259], ["C", "2i", 0.047, 0.6638, 0.7921], ["C", "2i", 0.0784, 0.1572, 0.2157], ["C", "2i", 0.0856, 0.5849, 0.6863], ["C", "2i", 0.126, 0.1375, 0.4325], ["C", "2i", 0.1702, 0.0545, 0.3251], ["C", "2i", 0.2141, 0.0371, 0.5485], ["C", "2i", 0.3476, 0.5223, 0.2367], ["C", "2i", 0.35, 0.4446, 0.1427], ["C", "2i", 0.4323, 0.8444, 0.7616], ["C", "2i", 0.436, 0.7725, 0.6614], ["C", "2i", 0.4547, 0.4119, 0.3351], ["C", "2i", 0.4599, 0.2641, 0.1402], ["H", "2i", 0.0376, 0.6205, 0.4909], ["H", "2i", 0.1147, 0.5867, 0.8783], ["H", "2i", 0.1671, 0.1065, 0.6306], ["H", "2i", 0.2647, 0.6654, 0.2326], ["H", "2i", 0.3419, 0.8408, 0.4159], ["H", "2i", 0.3498, 0.9865, 0.7617], ["H", "2i", 0.4545, 0.4677, 0.4113], ["H", "2i", 0.4589, 0.21, 0.0633], ["O", "2i", 0.2942, 0.8846, 0.3275], ["N", "2i", 0.3415, 0.8737, 0.5534], ["Br", "2i", 0.1282, 0.0456, 0.0756], ["Cl", "2i", 0.241, 0.359, 0.6988], ["F", "2i", 0.2403, 0.5488, 0.05]], "relaxed_in": "r²SCAN+rVV10", "starting_structure": "a measured one from the Crystallography Open Database"}, "values": {"band_gap_eV": 2.99, "gap_type": "indirect", "valence_top_at": "near k = (−0.19, 0.35, 0.13)", "conduction_bottom_at": "zone-boundary point k = (0, 0, 0.5)", "least_direct_gap_eV": 3.04, "least_direct_gap_at": "zone-boundary point k = (0, 0, 0.5)", "band_gap_with_spin_orbit_eV": 2.99}, "ground_state": {"method": "r²SCAN+rVV10", "program": "dft", "energy_above_hull_meV_per_atom": 312, "band_gap_eV": 2.31, "magnetic_order": "none"}, "notes_on_the_results": {"notes": ["Spin–orbit coupling doesn't change the gap in r²SCAN on this structure, and so is taken not to change HSE06's.", "The remaining notes are on the crystal's structure and ground state.", "Its volume ends 7% smaller than in the measured structure from which it began. The calculation leaves out thermal and zero-point expansion."]}, "run_times": {"this_property": ["HSE06 single point with band energies (52 atoms, 3×3×3 k-mesh, bands at 9 k-points): 41 s on 32 vCPUs (Intel Xeon).", "r²SCAN single point, 2 runs (52 atoms): 7 s (3×3×3 k-mesh) and 13 s (80 k-points) on 16 vCPUs (AMD EPYC).", "r²SCAN single point with band energies, 3 runs (52 atoms, 3×3×3 k-mesh): from 12 s (bands at 44 k-points) to 50 s (bands at 97 k-points) on 16 vCPUs, summing to 74 s.", "r²SCAN+SOC single point with band energies (52 atoms, 3×3×3 k-mesh, with a search for the band edges over many further k-points): 22 s on 16 vCPUs (AMD EPYC).", "Together these used 53 vCPU-minutes.", "Of these, the runs added for a study of the band edges with spin–orbit coupling (methods run: r²SCAN, r²SCAN+SOC) used 31 vCPU-minutes.", "A calculation may also rest on runs that weren't added for it."]}}